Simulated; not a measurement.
{"formula": "C12H10Li2O6", "space_group": "C2/c", "property": "electric field gradients and quadrupole couplings", "method": {"name": "r²SCAN+rVV10", "program": "dft", "known_error": "In our tests on 74 crystals, 83 quadrupole couplings of various elements lay typically 10% from the measured ones, and within 25% four times in five, though small ones can be far off."}, "notes": ["The gradients are for atoms at rest. Vzz is the tensor's principal value of largest size. A coupling is the size of eQVzz/h, for the isotope's tabulated quadrupole moment Q (Stone, IAEA, INDC(NDS)-0833, 2021). A site's number counts its element's sites in the structure's order.", "Our tests had no ²H. Where water or a CH₃, NH₃ or NH₄ group turns, a measured coupling is an average, and can be far smaller.", "The remaining notes are on the crystal's structure and ground state.", "The gap in r²SCAN+rVV10 is typically 20 to 30% too narrow, by our tests."], "structure": {"cell": {"a": 23.39, "b": 6.6, "c": 7.466, "beta": 91.17}, "sites": [["Li", "8f", 0.0316, 0.1888, 0.4018], ["H", "8f", 0.0587, 0.4623, 0.6408], ["H", "8f", 0.0619, 0.2401, 0.7136], ["H", "8f", 0.1423, 0.3242, 0.3298], ["H", "8f", 0.1584, 0.1277, 0.7851], ["H", "8f", 0.2469, 0.3748, 0.3544], ["C", "8f", 0.0813, 0.1859, 0.0398], ["C", "8f", 0.1442, 0.2225, 0.054], ["C", "8f", 0.1692, 0.2952, 0.2161], ["C", "8f", 0.1779, 0.1827, 0.9087], ["C", "8f", 0.2272, 0.3233, 0.2298], ["C", "8f", 0.2374, 0.2143, 0.918], ["O", "8f", 0.0495, 0.2633, 0.1577], ["O", "8f", 0.0638, 0.3217, 0.6049], ["O", "8f", 0.0615, 0.0826, 0.911]], "relaxed_in": "r²SCAN+rVV10", "starting_structure": "a measured one from the Crystallography Open Database"}, "values": {"sites": {"Li": {"Vzz_1e21_V_per_m2": 0.116, "asymmetry": 0.26, "Vzz_axis": "at 81° to its shortest bond (to O)", "isotope": "7Li", "quadrupole_coupling_size_MHz": 0.112, "highest_NQR_line_MHz": 0.056}, "H1": {"Vzz_1e21_V_per_m2": 3.69, "asymmetry": 0.13, "isotope": "2H", "quadrupole_coupling_size_MHz": 0.255, "highest_NQR_line_MHz": 0.2}, "H2": {"Vzz_1e21_V_per_m2": 3.62, "asymmetry": 0.14, "isotope": "2H", "quadrupole_coupling_size_MHz": 0.25, "highest_NQR_line_MHz": 0.196}, "H3": {"Vzz_1e21_V_per_m2": 2.83, "asymmetry": 0.05, "isotope": "2H", "quadrupole_coupling_size_MHz": 0.196, "highest_NQR_line_MHz": 0.149}, "H4": {"Vzz_1e21_V_per_m2": 2.85, "asymmetry": 0.06, "isotope": "2H", "quadrupole_coupling_size_MHz": 0.197, "highest_NQR_line_MHz": 0.151}, "H5": {"Vzz_1e21_V_per_m2": 2.86, "asymmetry": 0.06, "isotope": "2H", "quadrupole_coupling_size_MHz": 0.197, "highest_NQR_line_MHz": 0.151}, "C1": {"Vzz_1e21_V_per_m2": 4.1, "asymmetry": 0.37}, "C2": {"Vzz_1e21_V_per_m2": 2.39, "asymmetry": 0.51}, "C3": {"Vzz_1e21_V_per_m2": 3.15, "asymmetry": 0.24}, "C4": {"Vzz_1e21_V_per_m2": 3.41, "asymmetry": 0.1}, "C5": {"Vzz_1e21_V_per_m2": 2.92, "asymmetry": 0.28}, "C6": {"Vzz_1e21_V_per_m2": 2.94, "asymmetry": 0.08}, "O1": {"Vzz_1e21_V_per_m2": -12.7, "asymmetry": 0.63, "isotope": "17O", "quadrupole_coupling_size_MHz": 7.87, "highest_NQR_line_MHz": 2.22}, "O2": {"Vzz_1e21_V_per_m2": -14.1, "asymmetry": 0.8, "isotope": "17O", "quadrupole_coupling_size_MHz": 8.74, "highest_NQR_line_MHz": 2.39}, "O3": {"Vzz_1e21_V_per_m2": -13.9, "asymmetry": 0.47, "isotope": "17O", "quadrupole_coupling_size_MHz": 8.59, "highest_NQR_line_MHz": 2.48}}}, "ground_state": {"method": "r²SCAN+rVV10", "program": "dft", "energy_above_hull_meV_per_atom": 117, "magnetic_order": "none"}, "run_times": {"this_property": ["r²SCAN+rVV10 single point with electric field gradients (60 atoms, 72 k-points): 30 s on 16 vCPUs (AMD EPYC)."]}}